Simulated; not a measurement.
{"formula": "Sc4CuGa", "space_group": "Cm", "property": "electric field gradients and quadrupole couplings", "method": {"name": "r²SCAN", "program": "dft", "known_error": "In our tests on 74 crystals, none a known magnet or with a U, 83 quadrupole couplings lay typically 10% from the measured ones, but small ones can be far off, and in four salts with nearly degenerate d orbitals Fe's Mössbauer splittings were mostly 1.6 to 3 times too large."}, "notes": ["The gradients are for atoms at rest. Vzz is the tensor's principal value of largest size. A coupling is the size of eQVzz/h, for the isotope's tabulated quadrupole moment Q (Stone, IAEA, INDC(NDS)-0833, 2021). A site's number counts its element's sites in the structure's order.", "The gradients are those of the magnetic state, whose order, uneven filling of the orbitals or slight distortion can give a site a gradient or an asymmetry that the structure's symmetry forbids. Where it makes a site's atoms differ, the largest is given. An NQR line leaves out the hyperfine field of that order, which would split it.", "The remaining notes are on the crystal's structure and ground state.", "r²SCAN can give a metal moments that are too large, or that the real one lacks, and can choose the wrong order."], "caution": "Some of these results are doubtful; see the notes after them.", "structure": {"cell": {"a": 11.15, "b": 3.41, "c": 7.864, "beta": 123.72}, "sites": [["Sc", "2a", 0, 0, 0], ["Sc", "2a", 0.179, 0, 0.7215], ["Sc", "2a", 0.4156, 0, 0.2768], ["Sc", "2a", 0.7336, 0, 0.4077], ["Cu", "2a", 0.706, 0, 0.0164], ["Ga", "2a", 0.4541, 0, 0.6788]], "relaxed_in": "r²SCAN", "starting_structure": "a calculated one from the Alexandria database"}, "values": {"sites": {"Sc1": {"Vzz_1e21_V_per_m2": 0.76, "asymmetry": 0.09, "isotope": "45Sc", "quadrupole_coupling_size_MHz": 4.07, "highest_NQR_line_MHz": 0.871}, "Sc2": {"Vzz_1e21_V_per_m2": -0.78, "asymmetry": 0.79, "isotope": "45Sc", "quadrupole_coupling_size_MHz": 4.15, "highest_NQR_line_MHz": 0.831}, "Sc3": {"Vzz_1e21_V_per_m2": -0.7, "asymmetry": 0.61, "isotope": "45Sc", "quadrupole_coupling_size_MHz": 3.75, "highest_NQR_line_MHz": 0.771}, "Sc4": {"Vzz_1e21_V_per_m2": 1.63, "asymmetry": 0.09, "isotope": "45Sc", "quadrupole_coupling_size_MHz": 8.66, "highest_NQR_line_MHz": 1.85}, "Cu": {"Vzz_1e21_V_per_m2": 5.07, "asymmetry": 0.29, "Vzz_axis": "along b", "isotope": "63Cu", "quadrupole_coupling_size_MHz": 26.9, "highest_NQR_line_MHz": 13.7}, "Ga": {"Vzz_1e21_V_per_m2": 7.63, "asymmetry": 0.62, "isotope": "69Ga", "quadrupole_coupling_size_MHz": 31.5, "highest_NQR_line_MHz": 16.7}}}, "ground_state": {"method": "r²SCAN", "program": "dft", "energy_above_hull_meV_per_atom": 65, "magnetic_order": "ferromagnetic", "kind_of_order_is_decided_in_this_method": false}, "notes_on_the_results": {"notes": ["By Löwdin's projections, Cu's d orbitals hold 9.65 electrons, and dxy + dx²−y² − (dxz + dyz)/2 − dz² is −0.02, with z along the axis of Vzz. These counts move charge from anions to cations, so they compare only between sites with like neighbours, and to about 0.03 electron. A positive imbalance makes Vzz more positive, but uneven p orbitals, which aren't counted, often outweigh it.", "At Sc1, Sc2, Sc3, Sc4 and Ga, a coarser mesh of k-points may change the gradient by up to a quarter, or by 0.04 × 10²¹ V/m² where it is small.", "The remaining notes are on the crystal's structure and ground state.", "The magnetic order is undecided, since the lowest states are too close to rank with confidence."]}, "run_times": {"this_property": ["r²SCAN single point with electric field gradients, 2 runs (6 atoms, spin-polarised): 70 s (1,600 k-points) and 94 s (3,267 k-points) on 16 vCPUs (AMD EPYC).", "r²SCAN single point (6 atoms, 900 k-points, spin-polarised): 61 s on 16 vCPUs (AMD EPYC).", "Together these used 60 vCPU-minutes."]}}